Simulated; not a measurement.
{"formula": "GdYbSe3", "space_group": "Cmcm", "property": "Bader charges", "method": {"name": "r²SCAN+rVV10, with Bader's analysis of the density", "program": "our DFT code", "known_error": "In our tests on over 100 crystals, our DFT code's and VASP's mean charges of an element differed by 0.01 e in the median, and by about 0.3 e at most, in perchlorates, where our DFT code's match a calculation with all the electrons."}, "notes": ["A Bader charge is not an oxidation state: in a salt it's usually smaller, and in an alloy it also counts how the atoms share the space.", "Our own script averages the atoms' charges, and gives any maximum of the density on a bond between two like atoms of a non-metal or metalloid to those atoms.", "Electrons between the atoms, as in an electride, count as an atom's unless the density has a maximum there.", "The values leave out spin–orbit coupling.", "The remaining notes are on the crystal's structure and ground state.", "r²SCAN binds trivalent Yb too weakly, by about 0.6 eV for each Yb atom beyond its usual error, and divalent YbCl₂ by 0.4, in our tests against measurement. It also puts Yb's filled 4f levels too high, which narrows the gap of a compound of divalent Yb or closes it.", "r²SCAN+rVV10 can give a metal moments that are too large, or that the real one lacks, and can choose the wrong order."], "caution": "The crystal's structure or ground state is in some doubt; see the notes after the results.", "values": {"mean_charges_e": {"Gd": 1.86, "Yb": 1.74, "Se": -1.2}, "mean_basin_volumes_Å3": {"Gd": 17.5, "Yb": 15.0, "Se": 31.5}}, "structure": {"cell": {"a": 3.961, "b": 13.041, "c": 9.836}, "sites": [["Gd", "4c", 0, 0.2506, 0.25], ["Yb", "4a", 0, 0, 0], ["Se", "4c", 0, 0.9077, 0.25], ["Se", "8f", 0, 0.3537, 0.5692]], "relaxed_in": "r²SCAN+rVV10", "starting_structure": "a guess, made by putting other elements into another crystal's structure, and relaxing or resizing it with learned potentials"}, "ground_state": {"method": "r²SCAN+rVV10", "program": "our DFT code", "energy_above_hull_meV_per_atom": 43, "magnetic_order": "antiferromagnetic"}, "notes_on_the_results": {"notes": ["The remaining notes are on the crystal's structure and ground state.", "With an open 4f shell on Yb, the crystal may really have a gap: in our tests r²SCAN left none in NaYbS₂, to which HSE06 gave 2.2 eV.", "Spin–orbit coupling takes the ground state's density of states at the Fermi level from 0.36 to 0.49 per eV per atom."]}, "run_times": {"this_property": ["Our DFT code, r²SCAN+rVV10 single point with Bader charges, with its SCF unconverged (20 atoms, 240 k-points, spin-polarised): 36 min on 16 vCPUs (Intel Xeon).", "Our DFT code, r²SCAN+rVV10 single point with Bader charges (20 atoms, 240 k-points, spin-polarised): 35 min on 32 vCPUs (Intel Xeon).", "Together these used 28 vCPU-hours."]}}